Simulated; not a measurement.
{"formula": "YAcUO6", "space_group": "P-31c", "property": "spin–orbit splittings at the band edges", "method": {"name": "r²SCAN with spin–orbit coupling", "program": "dft", "known_error": "In our tests on 11 semiconductors with no atom heavier than tellurium, r²SCAN's split-off energies were typically 5% under the measured ones (in Carrier and Wei, arXiv:cond-mat/0403409), while its gaps are usually too narrow, and its spin splittings have had only one test against measurement (Sakano et al., arXiv:1205.3005)."}, "notes": ["The bands, and so the gap, were made self-consistent with spin–orbit coupling, with no atom moved.", "The crystal has an inversion, which with time reversal keeps every level twofold, so no band's spins are split.", "The remaining notes are on the crystal's structure and ground state.", "Where empty 5f levels set the gap, that in r²SCAN can be far narrower than a hybrid functional's, and we haven't tested it against measurement.", "With spin–orbit coupling a gap in r²SCAN is usually too narrow, so it needn't be nearer the real one than the gap without."], "values": {"r²SCAN_gap_without_the_coupling_eV": 2.44, "r²SCAN_gap_with_the_coupling_eV": 2.19, "valence_top_at": "M", "conduction_bottom_at": "Γ", "valence_spin_splitting_meV": 0, "valence_spin_splitting_coefficient_α_eV_Å": 0, "conduction_spin_splitting_meV": 0, "conduction_spin_splitting_coefficient_α_eV_Å": 0}, "structure": {"cell": {"a": 5.845, "c": 10.191}, "sites": [["Y", "2c", "1/3", "2/3", 0.25], ["Ac", "2b", 0, 0, 0], ["U", "2d", "2/3", "1/3", 0.25], ["O", "12i", 0.0221, 0.3725, 0.6416]], "relaxed_in": "r²SCAN", "starting_structure": "a calculated one from the Alexandria database"}, "ground_state": {"method": "r²SCAN", "program": "dft", "energy_above_hull_meV_per_atom": 61, "magnetic_order": "none"}, "notes_on_the_results": {"notes": ["Without the coupling, neither edge is a threefold level that lies clear of the other bands, so no split-off energy is given."]}, "run_times": {"this_property": ["r²SCAN+SOC single point with band energies (18 atoms, 48 k-points, with a search for the band edges over many further k-points): 5.7 min on 16 vCPUs (Intel Xeon)."]}}